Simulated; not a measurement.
{"series": "Guests making the same hops into vacancies of amorphous Ru₅₀Ta₅₀, in which only the guest changes", "guest": "B", "host": "amorphous Ru₅₀Ta₅₀", "what": "One B atom on a site of Ru or Ta, hopping into a vacancy of that site's element beside it. A real glass needn't diffuse by vacancies, which can close up, above all when it's warm.", "method": "Plane-wave PAW DFT in our DFT code, in neutral cells at the host's own lattice, with a Gaussian smearing of 0.1 eV and no vibrational terms. r²SCAN relaxed the atoms to about 0.025 eV/Å, and ran climbing-image elastic bands to 0.06, at the one k-point (¼, ¼, ¼) and without the program's default test that a top has only one unstable direction. Its energies are single points with a search for lower electronic states, on a shifted 2×2×2 mesh, with a smooth cutoff centred on 510 eV, and are extrapolated to no smearing. PBEsol and RPBE have the same structures, scaled to the host's volume in that functional, with no relaxation or search of their own, so a very low barrier can come out negative. They start from r²SCAN's state, or for a foreign guest from V to Ni afresh, with a moment on it.", "search": "The learned potential PET-MAD-S 1.6 tried 24 random vacancies, each with up to three of its nearest like atoms. 15 stayed open at both ends of a hop with a barrier, and each took its easiest such hop. r²SCAN ran 12 of them for the host's own atom, and these are among those that it confirmed. So they aren't a fair sample of all its sites, and probably favour that atom over a guest. A guest starts from that atom's band. The potential also relaxed three bowed paths for it, and r²SCAN ran the lowest that went another way, if that was about as low. Other neighbours' hops, and the vacancy's way back round the guest, weren't tried.", "definitions": "The substitution energy is that of exchanging a host atom for the guest, with both elements as reservoirs. It and the binding count from any lower state to which the host relaxed once its atom was put back (host_settled_by_eV). A vacancy's formation energy is against its own element too. The binding is positive where the guest makes the vacancy cheaper to form. The barrier is the path's top over its start. The activation over the host's own atom is the guest's barrier, less that atom's on the same hop and less the binding. An element's reference is its crystal, relaxed in each functional: α-rhombohedral B; hexagonal close-packed Ru; body-centred cubic Ta. A rate is (kT/h) exp(−barrier/kT), with that prefactor assumed, for a guest that is already at the start. It ignores the hop back, and so is no rate of diffusion. Neighbours lie within 0.45 Å of the sum of the two covalent radii. Charges and volumes are Bader's, and are null where the program warned of unstable basins at or beside the guest, and for Be, whose charges proved erratic. Moments are Hirshfeld's, and in a host that is otherwise no magnet a small one on the cell alone may be an artefact. atoms_near lists those within 3.6 Å of the guest, by their x, y and z from it in Å. band is at the one k-point, and gives each image's distance of the guest from its start in Å, and its energy in eV. Of the other bands, an unfinished one was usually stopped as too high, so its top is no saddle, and one to no well ends under 0.05 eV below its top. band's_warnings are the program's own codes. estimated_change_at_a_relaxed_volume_eV comes from the pressures and the bulk modulus, and isn't included in any value.", "lab_check": "This missed its check. In 14 cases in glasses of metals alone, changes between guests in the main method's mean activation over the host's own atom were set against those in measured activation energies of diffusion (Hahn et al., 1987; Dörner and Mehrer, 1991; Sharma et al., 1994; Faupel et al., 2003). They were off by a mean of 0.28 eV, or 99% of their measured size, and 3 of the 6 over 0.3 eV had the right sign. No barrier, binding, substitution energy or vacancy's energy was checked by itself.", "known_errors": "Sites differ, and one guest's barriers in one host scatter by a median 60% of their mean. A missed path leaves a barrier too high. Twice as many bowed paths from another seed moved 48 barriers by a mean of 0.000 eV (0.0% of their mean size). Going from the one k-point to the mesh moved 1309 barriers of voids and vacancies by a mean of 0.05 eV (5% of their mean size), and a 3×3×3 mesh then moved 16 voids' barriers by a mean of 0.02 eV (1% of their mean size). VASP's r²SCAN, on the same structures, differed from 23 barriers by a mean of 0.005 eV (0.5% of their mean size). The test of a top's order left 13 voids' barriers unchanged, 12 of them in metallic glasses. Three more, in trial cells of nitrides, gave no comparison, as the repeat found a lower start. No larger cell was tried.", "the_host": {"cells": "3 periodic cells with no surface, chosen from four or five for a low energy and no strong Bragg peak, though so small a cell can be partly ordered or demixed. Learned potentials quenched them from the melt (NEP89, under 1 GPa, at about 9 K/ps; PET-MAD-S 1.6 at about 60 and 70 K/ps). The learned PET-MAD-S 1.6 annealed each briefly and kept whichever of 550 or more local disturbances, swaps of unlike atoms among them, lowered it, and r²SCAN relaxed it to about zero stress. Such a glass can still settle further, and a deposited film can be more porous, less pure or crystalline.", "atoms_in_a_cell": {"Ru": 50, "Ta": 50}, "in_r²SCAN_without_spin": {"density_g_cm3": 14.5, "one_cell's_rough_bulk_modulus_GPa": 250, "states_at_the_Fermi_level_per_eV_and_atom": 0.72, "mean_Bader_charges_e": {"Ru": -1.0, "Ta": 1.0}}}, "over_the_hops": {"on_Ru_sites": {"substitution_energy_eV": {"count": 2, "mean": {"r²SCAN": 0.28, "PBEsol": 0.17, "RPBE": 0.29}, "r²SCAN's_range": [-0.01, 0.56], "r²SCAN's_standard_error": 0.29, "methods'_agreement_beyond_0.05_eV": {"on_each_member's_sign": {"agree": 1, "disagree": 0, "too_close_to_tell": 1}, "on_each_pair's_order": {"agree": 1, "disagree": 0}}}, "binding_to_the_vacancy_eV": {"count": 2, "mean": {"r²SCAN": 0.14, "PBEsol": 0.28, "RPBE": 0.21}, "r²SCAN's_range": [-0.1, 0.38], "r²SCAN's_standard_error": 0.24, "methods'_agreement_beyond_0.05_eV": {"on_each_member's_sign": {"agree": 1, "disagree": 1}, "on_each_pair's_order": {"agree": 1, "disagree": 0}}}, "barrier_eV": {"count": 2, "mean": {"r²SCAN": 1.23, "PBEsol": 1.33, "RPBE": 1.2}, "r²SCAN's_range": [0.68, 1.78], "r²SCAN's_standard_error": 0.55, "methods'_agreement_beyond_0.05_eV": {"on_each_member's_sign": {"agree": 2, "disagree": 0}, "on_each_pair's_order": {"agree": 1, "disagree": 0}}}, "activation_over_the_host's_own_atom_eV": {"count": 2, "mean": {"r²SCAN": 0.39, "PBEsol": 0.39, "RPBE": 0.38}, "r²SCAN's_range": [0.2, 0.57], "r²SCAN's_standard_error": 0.18, "methods'_agreement_beyond_0.05_eV": {"on_each_member's_sign": {"agree": 2, "disagree": 0}, "on_each_pair's_order": {"agree": 0, "disagree": 0, "too_close_to_tell": 1}}}}, "on_Ta_sites": {"substitution_energy_eV": {"count": 2, "mean": {"r²SCAN": 1.14, "PBEsol": 1.07, "RPBE": 1.09}, "r²SCAN's_range": [0.57, 1.71], "r²SCAN's_standard_error": 0.57, "methods'_agreement_beyond_0.05_eV": {"on_each_member's_sign": {"agree": 2, "disagree": 0}, "on_each_pair's_order": {"agree": 1, "disagree": 0}}}, "binding_to_the_vacancy_eV": {"count": 1, "mean": {"r²SCAN": 0.4, "PBEsol": 0.32, "RPBE": 0.35}, "methods'_agreement_beyond_0.05_eV": {"on_each_member's_sign": {"agree": 1, "disagree": 0}}}, "barrier_eV": {"count": 1, "mean": {"r²SCAN": 0.93, "PBEsol": 0.86, "RPBE": 0.84}, "methods'_agreement_beyond_0.05_eV": {"on_each_member's_sign": {"agree": 1, "disagree": 0}}}, "activation_over_the_host's_own_atom_eV": {"count": 1, "mean": {"r²SCAN": -0.65, "PBEsol": -0.48, "RPBE": -0.58}, "methods'_agreement_beyond_0.05_eV": {"on_each_member's_sign": {"agree": 1, "disagree": 0}}}}}, "hops": [{"hop": 1, "cell": 1, "between_sites_of": "Ru", "doubts": ["Some of these results are doubtful; see the notes after them."], "barrier_eV": {"r²SCAN": 0.68, "PBEsol": 0.73, "RPBE": 0.71}, "end_over_start_eV": {"r²SCAN": -0.16, "PBEsol": -0.22, "RPBE": -0.13}, "substitution_energy_eV": {"r²SCAN": -0.01, "PBEsol": -0.1, "RPBE": 0.01}, "binding_to_the_vacancy_eV": {"r²SCAN": -0.1, "PBEsol": 0.08, "RPBE": 0.0}, "activation_over_the_host's_own_atom_eV": {"r²SCAN": 0.57, "PBEsol": 0.41, "RPBE": 0.52}, "barrier_of_the_host's_own_atom_eV": {"r²SCAN": 0.21, "PBEsol": 0.24, "RPBE": 0.19}, "vacancy's_formation_energy_with_no_guest_eV": {"r²SCAN": 2.15, "PBEsol": 2.3, "RPBE": 2.03}, "log10_of_the_hop's_rate_per_s": {"100 °C": {"r²SCAN": 3.7, "PBEsol": 3.0, "RPBE": 3.3, "spread": 0.7}, "400 °C": {"r²SCAN": 8.0, "PBEsol": 7.7, "RPBE": 7.8, "spread": 0.3}}, "in_r²SCAN": {"with_no_vacancy": {"distance_from_the_site_Å": 0.5, "neighbours": {"Ru": {"count": 4, "shortest_Å": 2.26, "mean_Å": 2.4}, "Ta": {"count": 5, "shortest_Å": 2.47, "mean_Å": 2.62}}, "charge_e": -0.72, "volume_Å³": 10.4, "moment_μB": 0.0}, "at_the_start": {"neighbours": {"Ru": {"count": 2, "shortest_Å": 2.14, "mean_Å": 2.27}, "Ta": {"count": 5, "shortest_Å": 2.29, "mean_Å": 2.45}}, "charge_e": -1.07, "volume_Å³": 11.1, "moment_μB": 0.0, "atoms_near": "Ru 1.88 -0.84 -0.60; Ta -0.55 2.01 0.96; Ta -0.43 -0.43 -2.30; Ta 0.99 -0.28 2.16; Ru -2.26 -0.62 -0.52; Ta -0.28 -2.52 0.06; Ta 1.27 1.95 -1.30; Ru -1.60 -1.48 1.97; Ru 2.39 1.66 0.95"}, "at_the_top": {"neighbours": {"Ru": {"count": 2, "shortest_Å": 2.22, "mean_Å": 2.44}, "Ta": {"count": 5, "shortest_Å": 2.38, "mean_Å": 2.6}}, "charge_e": -0.88, "volume_Å³": 12.5, "moment_μB": 0.0, "atoms_near": "Ru -1.71 -1.35 -0.45; Ta 0.35 1.95 1.32; Ta 0.22 -0.93 -2.21; Ta 1.83 1.46 -1.08; Ru 2.34 -1.20 -0.33; Ta -2.21 0.49 1.44; Ta 1.69 -0.71 2.31; Ta 0.33 -2.98 0.14; Ru -0.91 -2.01 2.09; Ta -0.51 2.03 -2.71; Ru 3.05 1.27 1.16"}, "moving_most_across_the_top": "the guest", "at_the_end": {"neighbours": {"Ru": {"count": 5, "shortest_Å": 2.24, "mean_Å": 2.35}, "Ta": {"count": 3, "shortest_Å": 2.42, "mean_Å": 2.49}}, "charge_e": -0.76, "volume_Å³": 9.9, "moment_μB": 0.0}, "jump_Å": 3.62, "neighbours_left_behind": 6, "other_atoms_that_moved_over_1_Å": [], "band": [[0.0, 0.0], [0.2, 0.24], [0.8, 0.62], [1.8, 0.33], [2.4, 0.06], [3.0, 0.04], [3.6, -0.27]], "moved_with_spin": false, "rise_in_the_cell's_pressure_from_start_to_top_GPa": -0.02, "estimated_change_at_a_relaxed_volume_eV": {"barrier": 0.0}}, "notes_on_the_results": {"doubts": ["At the end, the guest lies over 1 Å from its place in the hop of the host's own atom."]}}, {"hop": 2, "cell": 1, "between_sites_of": "Ta", "no_barrier": "Beside this guest, a host atom (Ru) moved into the vacancy, so the guest doesn't make this hop.", "left_the_site": "With no vacancy beside it, the guest slid 1.0 Å off the site.", "no_binding": "The vacancy didn't stay open beside this guest.", "substitution_energy_eV": {"r²SCAN": 0.57, "PBEsol": 0.62, "RPBE": 0.59}, "barrier_of_the_host's_own_atom_eV": {"r²SCAN": 0.49, "PBEsol": 0.47, "RPBE": 0.48}, "vacancy's_formation_energy_with_no_guest_eV": {"r²SCAN": 2.5, "PBEsol": 2.61, "RPBE": 2.3}, "in_r²SCAN": {"with_no_vacancy": {"distance_from_the_site_Å": 1.0, "neighbours": {"Ru": {"count": 4, "shortest_Å": 2.12, "mean_Å": 2.38}, "Ta": {"count": 4, "shortest_Å": 2.52, "mean_Å": 2.55}}, "charge_e": -0.74, "volume_Å³": 11.2, "moment_μB": 0.0}, "at_the_start": {"neighbours": {"Ru": {"count": 5, "shortest_Å": 2.14, "mean_Å": 2.36}, "Ta": {"count": 4, "shortest_Å": 2.47, "mean_Å": 2.59}}, "charge_e": -0.54, "volume_Å³": 9.2, "moment_μB": 0.0, "atoms_near": "Ru 1.63 1.21 0.69; Ru -2.07 -0.17 0.57; Ru -0.50 -1.68 -1.46; Ta 1.81 -0.07 -1.68; Ru -1.09 2.33 0.03; Ta -0.39 1.09 2.30; Ta -0.44 -2.14 1.41; Ru 1.90 -1.83 0.26; Ta -1.12 0.60 -2.38; Ta 0.79 2.80 -1.77"}}}, {"hop": 3, "cell": 2, "between_sites_of": "Ru", "barrier_eV": {"r²SCAN": 1.78, "PBEsol": 1.92, "RPBE": 1.69}, "substitution_energy_eV": {"r²SCAN": 0.56, "PBEsol": 0.43, "RPBE": 0.56}, "binding_to_the_vacancy_eV": {"r²SCAN": 0.38, "PBEsol": 0.47, "RPBE": 0.42}, "activation_over_the_host's_own_atom_eV": {"r²SCAN": 0.2, "PBEsol": 0.37, "RPBE": 0.24}, "barrier_of_the_host's_own_atom_eV": {"r²SCAN": 1.19, "PBEsol": 1.08, "RPBE": 1.04}, "vacancy's_formation_energy_with_no_guest_eV": {"r²SCAN": 2.29, "PBEsol": 2.21, "RPBE": 2.06}, "log10_of_the_hop's_rate_per_s": {"100 °C": {"r²SCAN": -11.1, "PBEsol": -13.0, "RPBE": -10.0, "spread": 3.0}, "400 °C": {"r²SCAN": -0.2, "PBEsol": -1.2, "RPBE": 0.5, "spread": 1.7}}, "in_r²SCAN": {"with_no_vacancy": {"distance_from_the_site_Å": 0.5, "neighbours": {"Ru": {"count": 4, "shortest_Å": 2.21, "mean_Å": 2.32}, "Ta": {"count": 4, "shortest_Å": 2.51, "mean_Å": 2.66}}, "charge_e": -0.62, "volume_Å³": 10.3, "moment_μB": 0.0}, "at_the_start": {"neighbours": {"Ru": {"count": 3, "shortest_Å": 2.28, "mean_Å": 2.33}, "Ta": {"count": 6, "shortest_Å": 2.36, "mean_Å": 2.54}}, "charge_e": -1.07, "volume_Å³": 10.6, "moment_μB": 0.0, "atoms_near": "Ru -1.73 1.11 -0.98; Ru 0.05 -0.26 2.30; Ta 0.99 -2.14 -0.12; Ru -0.66 -1.25 -1.93; Ta 0.36 2.36 0.19; Ta 1.18 0.68 -2.11; Ta 2.35 0.42 0.92; Ta -2.20 -1.31 0.13; Ta -1.98 1.25 1.60"}, "at_the_top": {"neighbours": {"Ru": {"count": 1, "shortest_Å": 2.28, "mean_Å": 2.28}, "Ta": {"count": 4, "shortest_Å": 2.17, "mean_Å": 2.23}}, "charge_e": -1.14, "volume_Å³": 12.2, "moment_μB": 0.0, "atoms_near": "Ta 1.17 0.23 1.82; Ta -0.39 0.53 -2.08; Ta -0.30 -2.21 0.32; Ru 1.58 1.55 -0.55; Ta -1.05 1.95 0.64; Ru -1.93 -1.47 -1.50; Ru -3.15 0.81 -0.48; Ru -1.35 -0.61 3.02"}, "moving_most_across_the_top": "the guest", "jump_Å": 3.21, "neighbours_left_behind": 6, "other_atoms_that_moved_over_1_Å": [], "band": [[0.0, 0.0], [0.4, 0.51], [0.9, 1.51], [1.5, 1.88], [2.0, 1.43], [2.3, 1.22], [2.9, 0.65], [3.2, 0.42], [3.2, 0.69], [3.2, 0.97], [3.2, 0.95]], "band's_warnings": ["neb_end_point"], "other_bands'_tops_eV": ["2.05 (unfinished)"], "moved_with_spin": false, "rise_in_the_cell's_pressure_from_start_to_top_GPa": 0.63, "estimated_change_at_a_relaxed_volume_eV": {"barrier": 0.05}}, "notes_on_the_results": {"doubts": ["At the end, a host atom lies over 1 Å from its place in the hop of the host's own atom."]}}, {"hop": 4, "cell": 3, "between_sites_of": "Ta", "doubts": ["Some of these results are doubtful; see the notes after them."], "barrier_eV": {"r²SCAN": 0.93, "PBEsol": 0.86, "RPBE": 0.84}, "end_over_start_eV": {"r²SCAN": -0.51, "PBEsol": -0.63, "RPBE": -0.53}, "substitution_energy_eV": {"r²SCAN": 1.71, "PBEsol": 1.52, "RPBE": 1.59}, "binding_to_the_vacancy_eV": {"r²SCAN": 0.4, "PBEsol": 0.32, "RPBE": 0.35}, "activation_over_the_host's_own_atom_eV": {"r²SCAN": -0.65, "PBEsol": -0.48, "RPBE": -0.58}, "barrier_of_the_host's_own_atom_eV": {"r²SCAN": 1.18, "PBEsol": 1.02, "RPBE": 1.07}, "vacancy's_formation_energy_with_no_guest_eV": {"r²SCAN": 3.33, "PBEsol": 3.53, "RPBE": 3.11}, "log10_of_the_hop's_rate_per_s": {"100 °C": {"r²SCAN": 0.3, "PBEsol": 1.3, "RPBE": 1.5, "spread": 1.2}, "400 °C": {"r²SCAN": 6.2, "PBEsol": 6.7, "RPBE": 6.8, "spread": 0.6}}, "in_r²SCAN": {"with_no_vacancy": {"distance_from_the_site_Å": 0.8, "neighbours": {"Ru": {"count": 6, "shortest_Å": 2.15, "mean_Å": 2.38}, "Ta": {"count": 2, "shortest_Å": 2.54, "mean_Å": 2.57}}, "charge_e": -0.4, "volume_Å³": 9.2, "moment_μB": 0.0}, "at_the_start": {"neighbours": {"Ru": {"count": 5, "shortest_Å": 2.12, "mean_Å": 2.14}, "Ta": {"count": 1, "shortest_Å": 2.66, "mean_Å": 2.66}}, "charge_e": -0.23, "volume_Å³": 8.1, "moment_μB": 0.0, "atoms_near": "Ru 1.42 0.43 -1.52; Ru -1.84 -0.04 1.07; Ru -1.16 -0.92 -1.55; Ru 0.40 -1.81 1.09; Ru -0.40 2.13 0.18; Ta 1.94 0.01 1.82; Ta -0.75 1.73 -2.38; Ru -0.28 1.43 2.81; Ru 1.53 -2.22 -1.76; Ta -3.12 1.55 -0.72"}, "at_the_top": {"neighbours": {"Ru": {"count": 4, "shortest_Å": 2.07, "mean_Å": 2.1}, "Ta": {"count": 1, "shortest_Å": 2.64, "mean_Å": 2.64}}, "charge_e": -0.18, "volume_Å³": 9.6, "moment_μB": 0.0}, "moving_most_across_the_top": "the guest", "at_the_end": {"neighbours": {"Ru": {"count": 5, "shortest_Å": 2.02, "mean_Å": 2.13}, "Ta": {"count": 2, "shortest_Å": 2.54, "mean_Å": 2.57}}, "charge_e": -0.3, "volume_Å³": 7.5, "moment_μB": 0.0}, "jump_Å": 3.67, "neighbours_left_behind": 4, "other_atoms_that_moved_over_1_Å": ["Ru 1.5", "Ta 1.4"], "band": [[0.0, 0.0], [0.2, 0.4], [0.7, 0.28], [1.4, 0.58], [2.0, 0.91], [3.1, 0.16], [3.6, -0.27], [3.7, -0.58]], "other_bands'_tops_eV": ["1.05 (unfinished)"], "moved_with_spin": false, "rise_in_the_cell's_pressure_from_start_to_top_GPa": -0.03, "estimated_change_at_a_relaxed_volume_eV": {"barrier": 0.0}}, "notes_on_the_results": {"doubts": ["At the start, a host atom lies over 1 Å from its place in the hop of the host's own atom.", "At the end, the guest lies over 1 Å from its place in the hop of the host's own atom."]}}], "run_times": ["r²SCAN relaxations and elastic bands in our DFT code, for a hop into a vacancy, 4 runs (99 atoms): 35 to 49 s each on one H200.", "searches for lower electronic states, and single points in r²SCAN, PBEsol and RPBE, in our DFT code, 7 runs (99 to 100 atoms): 46 to 170 s each on one H200.", "a search for paths on the learned potential PET-MAD-S 1.6, 4 runs (99 atoms): 474 to 777 s each on 4 vCPUs (AMD EPYC).", "r²SCAN relaxations and elastic bands in our DFT code, for a hop into a vacancy, 4 runs (99 atoms): 2,064 to 4,655 s each on 16 vCPUs (AMD EPYC 9755, Intel Xeon 6975P-C, Intel Xeon Platinum 8488C).", "searches for lower electronic states, and single points in r²SCAN, PBEsol and RPBE, in our DFT code, 5 runs (99 to 100 atoms): 58 to 176 s each on one H100.", "r²SCAN relaxations in our DFT code, of a guest on the host's site, 4 runs (100 atoms): 330 to 1,233 s each on 8 vCPUs (AMD EPYC, Intel Xeon).", "searches for lower electronic states, and single points in r²SCAN, PBEsol and RPBE, in our DFT code, 3 runs (100 atoms): 1,906 to 3,841 s each on 16 vCPUs (AMD EPYC 9755, Intel Xeon 6975P-C, Intel Xeon Platinum 8488C).", "r²SCAN relaxation of an element's crystal in our DFT code, 3 runs (1 to 12 atoms): 8 to 12 s each on 8 vCPUs (AMD EPYC).", "PBEsol relaxation of an element's crystal in our DFT code, 3 runs (1 to 12 atoms): 7 to 9 s each on 8 vCPUs (AMD EPYC).", "RPBE relaxation of an element's crystal in our DFT code, 3 runs (1 to 12 atoms): 7 to 9 s each on 8 vCPUs (AMD EPYC)."]}